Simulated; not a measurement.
{"film": "amorphous In–Zn oxide (In:Zn = 2:1)", "defect": "one added H", "method": "Plane-wave PAW DFT in VASP 6.6.1, with the potentials In_d, Ga_d_GW, Zn, O and H, at 450 eV, in a periodic amorphous cell of about 72 metal atoms, made self-consistent at the one k-point (¼, ¼, ¼). Each run begins with a rough one in PBEsol, which in a charged cell gives a BRMIX warning, as it starts from neutral atoms. Every run is a single point at a structure that r²SCAN relaxed in our DFT code, in a cell that a learned potential had quenched. A defect's structure is a minimum from a search about one site. It needn't be the lowest there, nor its charge the stable one. The cell has one defect for about 100 O, and a uniform background cancels any charge. Its O are matched to the perfect film's by the least movement, which also names any vacant site, and a distance from the defect is from the nearest of that site and its H. r²SCAN and LAK are meta-GGAs, and HSE06 is a screened hybrid. A quadrupole coupling, as NMR sees it, is C_Q = eQV_zz/h, where V_zz is the largest principal value in size of the electric field gradient at the nucleus, with the atoms at rest and no spin. η is that tensor's asymmetry, from 0 to 1, and near 1 the sign of C_Q means little. Q is 2.85783 for ²H, −25.58 for ¹⁷O, 772 for ¹¹⁵In, 107 for ⁷¹Ga and 122 for ⁶⁷Zn, in mb (Pyykkö, Mol. Phys. 116, 1328, 2018), the last good to 8%. The cores are frozen, so their polarisation is left out. The atoms described are any H, any hydroxyl's O, the nearest metal to any H on metal and, where electrons are trapped, the nearby metal or pair of metals whose spheres gain most s electrons in r²SCAN. Beside an H, those must also match the metals that hold the electrons in our DFT code. If that leaves no O or no metal, the most changed one is added, which is that within 4 Å whose 1s level the defect moves most, up or down. In, Ga and Zn count as bonded to O within 2.65, 2.35 and 2.5 Å, and to H within 2.45, 2.2 and 2.25, and H to O within 1.3.", "film's_making": "The film is modelled by 8 cubic, periodic and stoichiometric cells of 168 atoms, with no surface and no hydrogen of their own. A learned potential cooled each from a melt, at 30 K/ps from 1,900 to 700 K, at no pressure. Most compositions were cooled more slowly, but those like this one then tend to crystallise. r²SCAN relaxed the cells to zero pressure, though a cube keeps a shear stress of about 1 GPa, and aged them: it put a vacancy (neutral, and +2) or a proton at each O, or a hydride beside each metal atom, relaxed, undid that and relaxed again, and kept any form that was over 0.04 eV lower with no O–O or metal–metal bond. A wider search can still find lower ones. A sputtered or ALD film isn't made so, and its structure may differ.", "known_errors": "Against PySCF's r²SCAN with all electrons in 11 small molecules, the gradients at In, Ga and Zn were on average 10 to 12% too small with the usual potentials, and 2 to 4% with semicore ones, which free the next s and p shells. With either they were about 4% too small at O, and 3% too large at H. In four cells of amorphous InGaZnO₄, semicore potentials raised In's by 10%, Ga's by 9% and Zn's by 4%. No value here is corrected for that. In five defects' cells with the usual potentials, a cutoff of 600 eV or four k-points moved an element's in r²SCAN by under 1% on average. No larger cell was tried, and no second code has repeated a film.", "lab_check": "Against seven measured couplings of Zn, Ga and O in crystalline oxides and hydroxides, r²SCAN's median miss was 20%, which misses our bar of 15%, LAK's 20% and HSE06's 18%. r²SCAN's were 20 to 26% too small at three Ga, 43% at the one Zn, and up to 17% too large at three O. With semicore potentials, which we tried afterwards, its median miss was 18%. We found none at In or H, or in a film.", "series": "Quadrupole couplings: added H atoms in amorphous In–Zn oxide (In:Zn = 2:1)", "cell": {"name": "cell 7, site 115", "atoms_with_no_defect": "In48 Zn24 O96", "side_Å": 13.01, "film's_density_g/cm³": 6.48}, "charge": "−1", "hydrogen_is": "a hydroxyl", "atoms_within_4_Å_of_the_defect_or_described_below,_by_their_numbers_in_this_cell,_xyz_in_Å": "H 168: 0.00 0.00 0.00; O 100: 0.46 -0.23 0.83; O 125: -0.01 0.33 -1.91; Zn 58: 1.91 1.15 0.83; Zn 63: 0.71 -2.29 0.81; In 36: -2.58 0.68 -0.05; O 115: 0.60 2.62 0.69; In 21: 1.96 -0.62 -1.93; In 45: -0.46 -0.41 2.93; In 46: -0.14 2.39 -1.90; O 89: 2.02 -2.23 -0.61; O 73: -1.89 1.11 2.16; In 9: -2.29 -2.05 0.32; O 107: -1.09 -2.18 2.02; O 105: 3.14 0.47 -0.54; O 147: -0.69 -3.30 -0.46; O 111: -2.26 2.49 -1.11; In 44: -1.25 -0.92 -3.21; O 80: 1.60 -1.23 3.06; O 132: 0.56 -2.00 -3.08; In 30: -0.41 2.80 2.51; O 158: 1.93 2.88 -1.91", "about_this_form": ["Its H is bonded as at charge +1, and metals nearby trap the two further electrons. Except in Ga-rich films with no In, such forms nearly always lie over their site's form at +1 in HSE06, even with the Fermi level at the conduction edge.", "The film doesn't go back once this defect is undone, so its changes include a lasting rearrangement."], "nuclei": [{"nucleus": "²H of atom 168", "is": "a hydroxyl's H", "neighbours_(and_how_many_O_each_metal_has)": "nearest O at 0.976 and 1.93 Å; its O has Zn at 2.00 Å (4 O), Zn at 2.08 Å (5 O), In at 2.30 Å (6 O)", "C_Q_MHz": {"r²SCAN": 0.259, "LAK": 0.259, "HSE06": 0.261}, "η": {"r²SCAN": 0.03, "LAK": 0.03, "HSE06": 0.03}}, {"nucleus": "¹⁷O of atom 100", "is": "a hydroxyl's O", "neighbours_(and_how_many_O_each_metal_has)": "Zn at 2.00 Å (4 O), Zn at 2.08 Å (5 O), In at 2.30 Å (6 O); H at 0.976 Å", "from_the_defect_Å": 0.98, "in_the_perfect_film": "In at 2.00 Å (4 O), In at 2.08 Å (5 O), In at 2.11 Å (5 O)", "moved_from_there_Å": 3.39, "in_the_perfect_film_in_r²SCAN": {"C_Q_MHz": 4.61, "η": 0.7}, "C_Q_MHz": {"r²SCAN": -5.89, "LAK": -6.22, "HSE06": -5.95}, "η": {"r²SCAN": 0.46, "LAK": 0.4, "HSE06": 0.46}}, {"nucleus": "¹¹⁵In of atom 36", "is": "a metal with a share of the trapped electrons", "neighbours": "O at 2.05, 2.12 and 2.35 Å; nearest metal In at 2.77 Å", "from_the_defect_Å": 2.67, "in_the_perfect_film": "O at 2.00, 2.06, 2.06 and 2.15 Å; nearest metal In at 3.19 Å", "moved_from_there_Å": 0.32, "s_electrons_gained_in_r²SCAN": 0.15, "in_the_perfect_film_in_r²SCAN": {"C_Q_MHz": -249, "η": 0.91}, "C_Q_MHz": {"r²SCAN": -440, "LAK": -451, "HSE06": -462}, "η": {"r²SCAN": 0.74, "LAK": 0.72, "HSE06": 0.74}}, {"nucleus": "¹¹⁵In of atom 9", "is": "a metal with a share of the trapped electrons", "neighbours": "O at 2.08, 2.10, 2.17 and 2.27 Å; nearest metal In at 2.77 Å", "from_the_defect_Å": 3.09, "in_the_perfect_film": "O at 2.08, 2.08, 2.09, 2.11 and 2.15 Å; nearest metal Zn at 3.16 Å", "moved_from_there_Å": 0.48, "s_electrons_gained_in_r²SCAN": 0.07, "in_the_perfect_film_in_r²SCAN": {"C_Q_MHz": 205, "η": 0.46}, "C_Q_MHz": {"r²SCAN": 143, "LAK": 144, "HSE06": 148}, "η": {"r²SCAN": 0.09, "LAK": 0.14, "HSE06": 0.13}}], "other_atoms_within_4_Å": {"columns": "the atom (and its neighbours), its distance from the defect in Å, C_Q in MHz in the perfect film in r²SCAN, the same here in r²SCAN, LAK and HSE06, and η here in r²SCAN", "rows": ["O 125 (In3) 1.93 2.86 3.31 3.04 3.60 0.41", "Zn 58 (4 O) 2.37 13.9 21.1 21.5 21.2 0.49", "Zn 63 (5 O) 2.53 -30.9 22.6 23.0 22.8 0.40", "O 115 (In2Zn) 2.77 3.73 -2.81 -2.66 -3.00 0.99", "In 21 (5 O) 2.82 158 176 175 185 0.94", "In 45 (6 O, was 5 O) 3.00 148 -168 -167 -176 0.30", "In 46 (5 O) 3.06 268 281 279 295 0.72", "O 89 (In2Zn) 3.07 4.71 2.95 2.64 3.21 0.91", "O 73 (In4) 3.07 1.87 -1.71 -1.59 -1.85 0.21", "O 107 (In2Zn2) 3.17 -2.09 2.18 1.98 2.35 0.29", "O 105 (InZn2, was In2Zn2) 3.22 2.41 1.72 1.58 1.83 0.94", "O 147 (In3Zn) 3.40 2.92 2.69 2.45 2.89 0.86", "O 111 (In3Zn) 3.54 -3.02 -2.45 -2.31 -2.54 0.75", "In 44 (5 O) 3.57 181 313 310 332 0.54", "O 80 (In3, was In2Zn2) 3.66 1.82 3.88 3.54 4.17 0.22", "O 132 (In4) 3.71 3.22 2.41 2.25 2.60 0.87", "In 30 (6 O) 3.78 -327 -254 -254 -269 0.51", "O 158 (In3Zn) 3.96 -3.30 -3.46 -3.26 -3.62 0.95"]}, "run_times": ["r²SCAN ground state, with core levels and field gradients, in VASP, 2 runs (168 to 169 atoms): 639 to 890 s each on 16 vCPUs (AMD EPYC, Intel Xeon).", "LAK ground state, with core levels and field gradients, in VASP (169 atoms): 958 s on 16 vCPUs (AMD EPYC).", "HSE06 ground state, with core levels and field gradients, in VASP (169 atoms): 2,884 s on 16 vCPUs (AMD EPYC)."]}